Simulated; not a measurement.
{"material": "amorphous Zr₂Al₂O₇", "defect": "interstitial B", "method": "These results are calculated by density functional theory, in the hybrid HSE06 unless a key names another functional. The film is modelled by 6 periodic cells, with no surface, which were chosen from 8 for a low energy and a wide gap. First the learned potential PET-MAD-S 1.6 quenched them from the melt at about 60 K/ps, with springs to keep hot anions from pairing. r²SCAN then aged each by keeping whichever of over 100 local disturbances lowered it, and r²SCAN+rVV10 relaxed it to zero stress. Plain r²SCAN then relaxed its atoms once more. Each site is a random hollow of a cell. The film only relaxes about the defect, and isn't melted or annealed with it, so an impurity that was there during growth may be bonded otherwise. The search can move the defect by a bond or more, and to another place at each charge. Our plane-wave PAW DFT code relaxed each charge at fixed volume and spin, first in r²SCAN (500 eV) from distorted starts and from the neighbouring charges' structures, and then in HSE06 (450 eV) from the best of those, at Γ. Spin–orbit coupling and zero-point motion are left out. Charged cells have Kumagai and Oba's correction, and vertical levels that of Gake et al., both in our own code, with the film's dielectric constants from perturbation theory in r²SCAN, at Γ in one to three of its cells.", "known_error": "In our tests, mostly on vacancies, H and main-group guests in oxides and nitrides, a site's thermodynamic level in HSE06 moved by 0.05 eV in VASP at the same structures (root mean square), by 0.2 in a cell four times as large, and by 0.2 with 60% more starts, which moved a mean of six sites by 0.1. Most hardly moved, and a few by 1 eV or more. Those starts moved HSE06's vertical levels by 0.4 eV, and formation energies in both HSE06 and r²SCAN by 0.2, apart from two sites in Si₃N₄. Where we compared them, HSE06's gaps of such cells lay from about 1.5 eV under measured ones (SiO₂ and AlN) to about 1 over (Nb₂O₅), so whether a level near an edge is in a real film's gap isn't settled.", "check_against_measurements": "In HSE06, eleven vertical levels in amorphous oxides were 0.9 eV from measured absorption, photoemission and detrapping energies (root mean square), which misses our bar of 0.6, though an absorption also has the attraction that these leave out. The error in a change was 1.2 eV, against 2.1 for predicting none. HSE06's thermodynamic levels in two silicate glasses failed against redox potentials in melts: under 80% of pairs were in order, and changes were worse than predicting none. A melt compensates each charge and these cells don't, and the errors follow the defect's charge, by about 1 eV for each unit.", "warnings": [], "definitions": "A level is the Fermi level at which two relaxed charges are equal in energy, whatever barrier lies between them. A vertical level keeps the atoms of its first charge, and has no attraction between electron and hole. Each method's edges are its own highest filled and lowest empty levels of the same cell with nothing added. They can be tail states, and they and the film's own traps can lie on the miscoordinated atoms that a fast quench leaves. U is the level at which a charge gains an electron less that at which it loses one. It is given only at sites where every carrier is on or beside the defect, and the spin on the B changes in both steps with no bond between anions made or broken, so its mean needn't be the difference of the mean levels. A carrier counts as spread if under about half of it lies in a sphere of 15 atoms' volume. So small a cell can't hold a shallow, hydrogen-like state. A state with no unpaired electron is spin-restricted. Each method has its own state of each charge, which is the lowest that it found, except that one with a spread carrier has to be 0.7 eV lower to count, and one with a carrier trapped elsewhere 0.5 eV. Charges that weren't tried can be lower, as the film itself can trap further carriers. A bond is any contact within 0.45 Å of the covalent radii's sum that no third atom bridges at over 80°. Formation energies have the Fermi level at the method's own valence edge, and exchange atoms with α-rhombohedral B. They leave out what the glass itself gained, where undoing the defect shows a gain. If the B held all the change, its formal valence would be the charge.", "charges_tried": ["+3", "+2", "+1"], "sites": 6, "levels": [{"charges": "+3/+2", "above_valence_edge_in_hse06_ev": {"mean": 4.01, "standard_deviation": 0.18, "sites": 6}, "below_conduction_edge_in_hse06_ev": {"mean": 1.27, "standard_deviation": 0.13, "sites": 6}, "above_valence_edge_by_site_in_hse06_ev": [4.14, 4.14, 3.69, 4.01, 3.92, 4.13], "above_valence_edge_where_all_carriers_are_on_or_beside_the_defect_in_hse06_ev": {"mean": 4.1, "standard_deviation": 0.07, "sites": 3}, "above_valence_edge_in_r2scan_ev": {"mean": 3.11, "standard_deviation": 0.14, "sites": 6}, "notes_on_hse06": ["At 3 of the 6 sites a carrier lies mainly on the film's atoms beyond the defect's first neighbours at charge +2, in a trap that the film has anyway or that the defect made.", "At 1 of the 6 sites the spin changes on the atoms beside the B, and hardly on the B itself."]}, {"charges": "+2/+1", "above_valence_edge_in_hse06_ev": {"mean": 3.76, "standard_deviation": 0.58, "sites": 6}, "below_conduction_edge_in_hse06_ev": {"mean": 1.51, "standard_deviation": 0.62, "sites": 6}, "above_valence_edge_by_site_in_hse06_ev": [3.36, 3.38, 3.41, 3.55, 4.04, 4.82], "above_valence_edge_where_all_carriers_are_on_or_beside_the_defect_in_hse06_ev": {"mean": 3.43, "standard_deviation": 0.1, "sites": 3}, "above_valence_edge_in_r2scan_ev": {"mean": 2.88, "standard_deviation": 0.39, "sites": 6}, "notes_on_hse06": ["At 2 of the 6 sites a carrier lies mainly on the film's atoms beyond the defect's first neighbours at charge +2, in a trap that the film has anyway or that the defect made.", "At 1 of the 6 sites the spin changes on the atoms beside the B, and hardly on the B itself.", "At 1 of the 6 sites a carrier lies mainly on the film's atoms beyond the defect's first neighbours at charge +2 and +1, in a trap that the film has anyway or that the defect made."]}, {"charges": "+3/+1", "above_valence_edge_in_hse06_ev": {"mean": 3.88, "standard_deviation": 0.32, "sites": 6}, "below_conduction_edge_in_hse06_ev": {"mean": 1.39, "standard_deviation": 0.35, "sites": 6}, "above_valence_edge_by_site_in_hse06_ev": [3.75, 3.76, 3.55, 3.78, 3.98, 4.48], "above_valence_edge_where_all_carriers_are_on_or_beside_the_defect_in_hse06_ev": {"mean": 3.95, "standard_deviation": 0.31, "sites": 5}, "above_valence_edge_in_r2scan_ev": {"mean": 3.0, "standard_deviation": 0.22, "sites": 6}, "notes_on_hse06": ["At 1 of the 6 sites a carrier lies mainly on the film's atoms beyond the defect's first neighbours at charge +1, in a trap that the film has anyway or that the defect made."]}], "vertical_levels": [{"from_charge": "+2", "to_charge": "+3", "above_valence_edge_in_hse06_ev": {"mean": 2.4, "standard_deviation": 0.3, "sites": 3}, "below_conduction_edge_in_hse06_ev": {"mean": 2.99, "standard_deviation": 0.34, "sites": 3}, "above_valence_edge_by_site_in_hse06_ev": [2.18, 2.74, null, 2.28, null, null], "notes_on_hse06": ["At 3 of the 6 sites there is no value, as a carrier lay away from the defect, the orbital nearest the gap wasn't the defect's, the changed state wasn't found on it, or a calculation failed. The mean leaves such sites out."]}, {"from_charge": "+2", "to_charge": "+1", "above_valence_edge_in_hse06_ev": {"mean": 4.94, "standard_deviation": 0.22, "sites": 2}, "below_conduction_edge_in_hse06_ev": {"mean": 0.42, "standard_deviation": 0.05, "sites": 2}, "above_valence_edge_by_site_in_hse06_ev": [5.09, null, null, 4.78, null, null], "notes_on_hse06": ["At 4 of the 6 sites there is no value, as a carrier lay away from the defect, the orbital nearest the gap wasn't the defect's, the changed state wasn't found on it, or a calculation failed. The mean leaves such sites out."]}, {"from_charge": "+1", "to_charge": "+2", "above_valence_edge_in_hse06_ev": {"mean": 1.4, "standard_deviation": 0.38, "sites": 5}, "below_conduction_edge_in_hse06_ev": {"mean": 3.92, "standard_deviation": 0.46, "sites": 5}, "above_valence_edge_by_site_in_hse06_ev": [1.58, 1.07, null, 1.99, 1.15, 1.21], "notes_on_hse06": ["At 1 of the 6 sites there is no value, as a carrier lay away from the defect, the orbital nearest the gap wasn't the defect's, the changed state wasn't found on it, or a calculation failed. The mean leaves such sites out."]}], "u_by_charge_in_hse06_ev": {"+2": {"mean": -0.62, "standard_deviation": 0.22, "sites": 2}}, "states_in_hse06": [{"charge": "+3", "sites_where_it_is_the_lowest_of_the_charges_tried_somewhere_in_the_gap": 6, "sites_by_unpaired_electrons": {"0": 6}, "bonds_of_the_added_B": {"O": {"mean_number": 3.3, "mean_length_angstrom": 1.42}}, "formation_energy_in_r2scan_ev": {"mean": -7.07, "standard_deviation": 0.65, "sites": 6}}, {"charge": "+2", "sites_by_where_its_carriers_lie": {"on or beside the defect": 3, "some trapped elsewhere in the film": 3}, "sites_where_it_is_the_lowest_of_the_charges_tried_somewhere_in_the_gap": 2, "sites_by_unpaired_electrons": {"1": 6}, "sites_by_element_with_most_spin": {"Zr": 4, "B": 2}, "the_guests_spin_and_bonds_are_of": "the 3 of these sites with no carrier elsewhere", "spin_on_the_added_B_where_the_state_has_unpaired_electrons": {"mean": 0.23, "standard_deviation": 0.2, "sites": 3}, "bonds_of_the_added_B": {"O": {"mean_number": 3.3, "mean_length_angstrom": 1.45}, "Zr": {"mean_number": 0.3, "mean_length_angstrom": 2.47}}, "formation_energy_in_r2scan_ev": {"mean": -3.95, "standard_deviation": 0.63, "sites": 6}}, {"charge": "+1", "sites_by_where_its_carriers_lie": {"on or beside the defect": 5, "some trapped elsewhere in the film": 1}, "sites_where_it_is_the_lowest_of_the_charges_tried_somewhere_in_the_gap": 6, "sites_by_unpaired_electrons": {"0": 6}, "the_guests_spin_and_bonds_are_of": "the 5 of these sites with no carrier elsewhere", "bonds_of_the_added_B": {"O": {"mean_number": 2.2, "mean_length_angstrom": 1.4}, "Zr": {"mean_number": 0.8, "mean_length_angstrom": 2.49}}, "formation_energy_in_r2scan_ev": {"mean": -1.07, "standard_deviation": 0.45, "sites": 6}}], "film": {"cells": 6, "atoms_in_a_cell": {"Al": 20, "O": 70, "Zr": 20}, "atoms_of_all_its_cells_by_number_of_bonds_in_r2scan": {"Al": {"4": 47, "5": 56, "6": 17}, "O": {"2": 7, "3": 295, "4": 111, "5": 7}, "Zr": {"5": 6, "6": 38, "7": 58, "8": 18}}, "density_in_r2scan_rvv10_g_per_cm3": 4.6, "static_dielectric_constant_in_r2scan": 15.85, "electronic_dielectric_constant_in_r2scan": 3.96, "gap_in_hse06_ev": 5.27, "gap_in_r2scan_ev": 4.08, "cells_found_to_trap_one_hole_stably_with_nothing_added_in_hse06": "6 of 6", "level_of_that_hole_above_valence_edge_in_hse06_ev": {"mean": 0.92, "standard_deviation": 0.11, "sites": 6}, "cells_found_to_trap_one_electron_stably_with_nothing_added_in_hse06": "6 of 6", "level_of_that_electron_above_valence_edge_in_hse06_ev": {"mean": 4.69, "standard_deviation": 0.18, "sites": 6}}, "run_times": ["a batch of r²SCAN relaxations in our DFT code, 140 runs (110 to 111 atoms): 10 to 507 s each on 16 vCPUs (AMD EPYC, Intel Xeon).", "a batch of HSE06 relaxations in our DFT code, 33 runs (110 to 111 atoms): 39 to 348 s each on 16 vCPUs (AMD EPYC).", "a batch of HSE06 single points in our DFT code, 5 runs (111 atoms): 63 to 123 s each on 16 vCPUs (AMD EPYC)."]}